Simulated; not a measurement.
{"material": "amorphous Y₀.₉Nb₀.₁O₀.₉₇N₀.₄₂ on GaN", "family": "amorphous insulators on GaN and silicon carbide", "design": {"channel": "GaN", "host": "Y", "guest": "Nb", "share": 0.1, "nitrogen": 0.3}, "what": "one cell of amorphous Y₀.₉Nb₀.₁O₀.₉₇N₀.₄₂", "formula": "Nb4Y37N17O40", "method": "Quenched from the melt with the learned potential PET-MAD, which also gave the vibrations, and relaxed with its cell in r²SCAN (our DFT code). The gap with vibrations is from one snapshot, so its difference from the gap at rest is noisy. A gap is at Γ. It passes over one filled level for every 20 anions, and up to as many empty ones that are spread over fewer than ten atoms. The optical permittivity is from r²SCAN in VASP.", "check_against_measurements": {"summary": "Barriers for holes were compared with 18 photoemission values from three groups, mostly of simple oxides on GaN. A change of insulator within one group's values was 0.63 eV off, against 1.03 eV for predicting no change, but among the metal oxides alone it was hardly better than predicting no change. Barriers for electrons failed the same check (1.6 eV off, no better than no change), and oxynitrides, the interface's own dipole and the other properties are unchecked.", "properties": {"barrier for holes": {"bar": "missed, with an error in a change of 0.63 eV, where 0.5 was allowed and predicting no change gives 1.03", "least_change_taken_as_resolved": "0.65 eV"}}, "failed": {"barrier for electrons": "an error in a change of 1.63 eV, against a bar of 0.50 and 1.60 for predicting no change"}}, "known_limit": "Against 12 measured cases on GaN and SiC, ten of this method's conduction edges were within about 0.8 eV, as often high as low. MgO's was about 3 eV too low, and that of an oxide of Al and Ti 1.5 eV too high. So a change in the barrier for electrons between insulators was no better than predicting none.", "caveats": ["By our own rule, a cell is partly crystallised if its cations' strongest Bragg peak is over half a perfect crystal's. Glassy ones have 0.15 to 0.4 of it, and some lie between.", "The hybrid's gaps of these glasses can miss those of real films by about 2 eV either way. Silica's is 9.9 eV against a measured 8.9 (Afanas'ev and Stesmans, 2000), and MgO's barriers on GaN are 2.3 eV for holes and 0.1 for electrons, against a measured 1.2 and 2.8 (Supardan and colleagues, 2019)."], "quench_ps": 13.8, "partly_crystallised": false, "density_g_cm3": 4.488, "optical_permittivity_zz": 4.225, "gap_ev": {"r2scan": 2.585, "hse06": 3.34, "dielectric_dependent_pbe0": 3.964, "dielectric_dependent_pbe0_with_vibrations": 3.869}, "cations": {"Nb": {"anions_around": 4.25, "median_bond_angstrom": 1.93}, "Y": {"anions_around": 5.405, "median_bond_angstrom": 2.299}}, "largest_force_left_ev_angstrom": 0.06, "structure_from_learned_potential": {"lattice_angstrom": [[11.84, 0.0, 0.0], [0.0, 11.84, 0.0], [0.0, 0.0, 11.84]], "sites_fractional": [["Nb", 0.1311, 0.2741, 0.635], ["O", 0.7501, 0.7541, 0.1943], ["N", 0.4251, 0.6252, 0.8542], ["Y", 0.3681, 0.5909, 0.1833], ["Y", 0.0698, 0.3377, 0.8915], ["Y", 0.6722, 0.8603, 0.8899], ["Y", 0.387, 0.247, 0.551], ["Y", 0.0953, 0.7728, 0.7775], ["O", 0.5458, 0.1191, 0.872], ["N", 0.1997, 0.2845, 0.488], ["N", 0.1143, 0.0295, 0.185], ["Y", 0.2243, 0.0692, 0.036], ["N", 0.1272, 0.4217, 0.7066], ["Y", 0.1719, 0.1082, 0.3496], ["N", 0.3521, 0.592, 0.6007], ["Y", 0.4461, 0.9502, 0.4458], ["Y", 0.0215, 0.8882, 0.5124], ["O", 0.3549, 0.204, 0.0173], ["Y", 0.8596, 0.5875, 0.8631], ["Y", 0.8332, 0.3811, 0.0463], ["N", 0.5461, 0.6354, 0.1218], ["O", 0.344, 0.9423, 0.1198], ["Y", 0.7326, 0.9635, 0.4273], ["O", 0.742, 0.1964, 0.7285], ["Y", 0.7564, 0.639, 0.5203], ["Y", 0.2479, 0.6951, 0.4814], ["O", 0.6776, 0.5357, 0.3914], ["O", 0.325, 0.0173, 0.8836], ["Y", 0.4225, 0.2335, 0.2817], ["Y", 0.5773, 0.5712, 0.9418], ["Nb", 0.8823, 0.8073, 0.2663], ["O", 0.3789, 0.6402, 0.3581], ["Y", 0.4586, 0.7326, 0.689], ["O", 0.8888, 0.4015, 0.8596], ["Y", 0.0391, 0.541, 0.5876], ["Y", 0.9151, 0.1826, 0.4607], ["O", 0.0167, 0.247, 0.3177], ["Y", 0.8306, 0.3476, 0.684], ["O", 0.0241, 0.6562, 0.9032], ["N", 0.6411, 0.3605, 0.9581], ["Y", 0.6836, 0.3378, 0.3836], ["O", 0.5775, 0.902, 0.3249], ["O", 0.5139, 0.8487, 0.985], ["O", 0.4046, 0.3425, 0.7096], ["O", 0.1211, 0.5433, 0.4298], ["Y", 0.0098, 0.1877, 0.1331], ["Y", 0.6015, 0.0522, 0.6972], ["O", 0.6636, 0.9746, 0.0633], ["O", 0.021, 0.3818, 0.0668], ["N", 0.8343, 0.1884, 0.0624], ["Y", 0.7175, 0.1688, 0.9117], ["O", 0.2162, 0.1723, 0.7259], ["Y", 0.3169, 0.4936, 0.7592], ["O", 0.7036, 0.6815, 0.859], ["Y", 0.5801, 0.8232, 0.1602], ["Y", 0.4841, 0.5395, 0.4737], ["N", 0.2377, 0.2525, 0.214], ["N", 0.7007, 0.3815, 0.196], ["O", 0.5911, 0.0186, 0.522], ["O", 0.8613, 0.5539, 0.657], ["N", 0.8602, 0.7816, 0.4285], ["O", 0.4212, 0.0994, 0.6648], ["O", 0.81, 0.5624, 0.0428], ["O", 0.3588, 0.105, 0.4006], ["O", 0.7779, 0.0, 0.8293], ["Y", 0.2766, 0.9811, 0.7101], ["O", 0.0898, 0.1729, 0.9622], ["Y", 0.0849, 0.6107, 0.0845], ["Nb", 0.5778, 0.3328, 0.1026], ["O", 0.2461, 0.3884, 0.9284], ["Y", 0.7025, 0.575, 0.2032], ["N", 0.4238, 0.3986, 0.1418], ["Y", 0.734, 0.0969, 0.185], ["O", 0.0601, 0.0616, 0.4809], ["O", 0.1747, 0.8568, 0.3977], ["O", 0.5903, 0.6642, 0.5735], ["Y", 0.9143, 0.059, 0.7208], ["O", 0.3541, 0.8543, 0.5752], ["O", 0.856, 0.0062, 0.5598], ["Y", 0.3501, 0.7785, 0.9554], ["O", 0.7512, 0.1515, 0.3697], ["N", 0.974, 0.2294, 0.6513], ["O", 0.8511, 0.9656, 0.2672], ["N", 0.244, 0.7061, 0.0931], ["Y", 0.1798, 0.8533, 0.2112], ["N", 0.0131, 0.7449, 0.2014], ["N", 0.5579, 0.1771, 0.1526], ["Nb", 0.2804, 0.3484, 0.09], ["O", 0.0861, 0.7167, 0.605], ["N", 0.4957, 0.3389, 0.4258], ["Y", 0.3811, 0.2057, 0.8306], ["O", 0.0607, 0.9369, 0.7045], ["O", 0.2062, 0.4813, 0.1702], ["Y", 0.14, 0.3875, 0.331], ["O", 0.8243, 0.3482, 0.5015], ["O", 0.2644, 0.8096, 0.7928], ["Y", 0.4828, 0.0378, 0.0278], ["O", 0.5687, 0.8809, 0.7447]]}, "structure_after_r2scan": {"lattice_angstrom": [[12.149, 0.134, -0.018], [0.134, 11.714, 0.054], [-0.018, 0.054, 11.802]], "sites_fractional": [["Nb", 0.1349, 0.2571, 0.6407], ["O", 0.7436, 0.7508, 0.2058], ["N", 0.4354, 0.6188, 0.8508], ["Y", 0.3712, 0.5948, 0.1924], ["Y", 0.067, 0.37, 0.9007], ["Y", 0.6489, 0.861, 0.8925], ["Y", 0.3781, 0.245, 0.5364], ["Y", 0.0931, 0.7742, 0.7866], ["O", 0.5477, 0.1261, 0.8595], ["N", 0.1863, 0.2792, 0.4902], ["N", 0.1166, 0.028, 0.1752], ["Y", 0.2352, 0.0962, 0.0464], ["N", 0.1378, 0.4055, 0.7152], ["Y", 0.1703, 0.1026, 0.3468], ["N", 0.3632, 0.5872, 0.6043], ["Y", 0.4588, 0.9572, 0.4639], ["Y", 0.0174, 0.8794, 0.5172], ["O", 0.3356, 0.2532, 0.9814], ["Y", 0.8513, 0.5946, 0.8562], ["Y", 0.829, 0.3856, 0.0483], ["N", 0.543, 0.6355, 0.1236], ["O", 0.3761, 0.0484, 0.1577], ["Y", 0.739, 0.9576, 0.425], ["O", 0.7473, 0.2003, 0.728], ["Y", 0.7628, 0.6238, 0.5161], ["Y", 0.2571, 0.6955, 0.4881], ["O", 0.674, 0.5302, 0.3888], ["O", 0.3383, 0.0286, 0.9015], ["Y", 0.4186, 0.2003, 0.2596], ["Y", 0.5876, 0.5687, 0.9443], ["Nb", 0.8795, 0.7983, 0.2659], ["O", 0.3881, 0.6409, 0.365], ["Y", 0.4791, 0.7159, 0.686], ["O", 0.8842, 0.4077, 0.8601], ["Y", 0.0534, 0.5371, 0.5963], ["Y", 0.9172, 0.1789, 0.4572], ["O", 0.0175, 0.2428, 0.3114], ["Y", 0.8428, 0.3471, 0.6802], ["O", 0.018, 0.6444, 0.8968], ["N", 0.6349, 0.3671, 0.9572], ["Y", 0.6796, 0.3288, 0.381], ["O", 0.5776, 0.9318, 0.3213], ["O", 0.4968, 0.8536, 0.0076], ["O", 0.4014, 0.3405, 0.699], ["O", 0.1254, 0.5408, 0.4368], ["Y", 0.0078, 0.1863, 0.1295], ["Y", 0.614, 0.0511, 0.6923], ["O", 0.6648, 0.9642, 0.0615], ["O", 0.0054, 0.4114, 0.0805], ["N", 0.8362, 0.1873, 0.052], ["Y", 0.7084, 0.1866, 0.9087], ["O", 0.2399, 0.1474, 0.7059], ["Y", 0.3224, 0.4943, 0.7578], ["O", 0.6922, 0.6897, 0.8416], ["Y", 0.5799, 0.8279, 0.171], ["Y", 0.4898, 0.5275, 0.4749], ["N", 0.2367, 0.2541, 0.204], ["N", 0.7004, 0.3807, 0.1957], ["O", 0.6151, 0.943, 0.5492], ["O", 0.8733, 0.5501, 0.6537], ["N", 0.8622, 0.7768, 0.4298], ["O", 0.4461, 0.0901, 0.6295], ["O", 0.7751, 0.5645, 0.0251], ["O", 0.3525, 0.1018, 0.4044], ["O", 0.7502, 0.9885, 0.8136], ["Y", 0.3345, 0.9626, 0.724], ["O", 0.1004, 0.2058, 0.9714], ["Y", 0.0992, 0.5966, 0.0758], ["Nb", 0.5756, 0.3404, 0.1039], ["O", 0.2099, 0.4632, 0.9638], ["Y", 0.695, 0.5734, 0.204], ["N", 0.4227, 0.3992, 0.1458], ["Y", 0.7376, 0.0938, 0.1766], ["O", 0.0539, 0.0495, 0.4676], ["O", 0.1628, 0.8429, 0.3977], ["O", 0.6032, 0.6358, 0.5814], ["Y", 0.8967, 0.0551, 0.7217], ["O", 0.3659, 0.8426, 0.5724], ["O", 0.8518, 0.0177, 0.5535], ["Y", 0.357, 0.7608, 0.9511], ["O", 0.751, 0.1461, 0.3638], ["N", 0.9795, 0.22, 0.6496], ["O", 0.8539, 0.9582, 0.2585], ["N", 0.2486, 0.7179, 0.0985], ["Y", 0.1512, 0.8425, 0.213], ["N", 0.0024, 0.7329, 0.1927], ["N", 0.5694, 0.1818, 0.1321], ["Nb", 0.2799, 0.3655, 0.0927], ["O", 0.1037, 0.7105, 0.6162], ["N", 0.4948, 0.3286, 0.4182], ["Y", 0.3871, 0.2037, 0.8164], ["O", 0.0127, 0.9141, 0.7073], ["O", 0.2106, 0.4913, 0.1922], ["Y", 0.1352, 0.3874, 0.3317], ["O", 0.8193, 0.3455, 0.4993], ["O", 0.2574, 0.8166, 0.806], ["Y", 0.4894, 0.0424, 0.0203], ["O", 0.5152, 0.8935, 0.7684]]}, "run_times": ["r²SCAN and HSE06 on the channel's crystal in our DFT code (4 atoms): 11 s on 16 vCPUs (Intel Xeon).", "melt, quench and vibrations of the glass with PET-MAD, 6 runs (98 atoms): 1,819 to 2,368 s each on 4 vCPUs (AMD EPYC).", "r²SCAN relaxation of the glass in our DFT code, 6 runs (98 atoms): 148 to 951 s each on 16 vCPUs (Intel Xeon).", "levels of the glass in our DFT code, once with HSE06 and twice with dielectric-dependent PBE0, 6 runs (98 atoms): 269 to 568 s each on 16 vCPUs (Intel Xeon).", "melt and quench of the insulator on the channel with PET-MAD, 10 runs (276 atoms): 1,050 to 1,590 s each on 16 vCPUs (AMD EPYC).", "r²SCAN relaxation of the stack in our DFT code, 10 runs (366 atoms): 357 to 1,504 s each on 16 vCPUs (AMD EPYC, Intel Xeon)."]}